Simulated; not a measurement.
{"formula": "SrCeN2", "space_group": "R-3m", "property": "effective masses", "method": {"name": "r²SCAN without spin–orbit coupling or phonons, as the bare bands' conductivity masses, averaged over each edge's carriers at 300 K", "program": "The DFT code and BoltzTraP2 26.3.1"}, "notes": ["A carrier's mass is the harmonic mean over directions.", "The distance to the next band is the least at one k-point, among the states within 0.1 eV of the edge.", "Coordinates of k are in the reciprocal axes of the conventional cell.", "The remaining notes are on the crystal's structure and ground state.", "The gap in r²SCAN is typically 20 to 30% too narrow, by our tests."], "caution": "Some of these results are doubtful; see the notes after them.", "values": {"electron_mass_mₑ": 7.9, "electron_masses_by_direction_mₑ": {"in the ab plane": 12, "along c": 4.7}, "electron_density_of_states_mass_mₑ": 9.4, "effective_density_of_conduction_states_at_300_K_per_cm3": 7.3e+20, "conduction_bottom_at": "zone-boundary point k = (0, 0, 1.5)", "distance_to_the_next_conduction_band_eV": 0.23, "hole_mass_mₑ": 1.1, "hole_masses_by_direction_mₑ": {"in the ab plane": 1.0, "along c": 1.4}, "hole_density_of_states_mass_mₑ": 3.7, "effective_density_of_valence_states_at_300_K_per_cm3": 1.8e+20, "valence_top_at": "zone-boundary point k = (0, 0.5, 1)", "distance_to_the_next_valence_band_eV": 0.0}, "structure": {"cell": {"a": 3.638, "c": 17.948}, "sites": [["Sr", "3a", 0, 0, 0], ["Ce", "3b", 0, 0, 0.5], ["N", "6c", 0, 0, 0.2357]], "relaxed_in": "r²SCAN", "starting_structure": "a measured one from the Crystallography Open Database"}, "ground_state": {"method": "r²SCAN", "program": "dft", "energy_above_hull_meV_per_atom": 0, "magnetic_order": "none"}, "notes_on_the_results": {"notes": ["HSE06 puts the conduction bottom at zone-boundary point k = (0, 0.5, 1), so the electrons' masses may differ from these.", "The conduction band may be cerium's 4f, which r²SCAN misplaces."], "on_the_method": {"known_error": "We have no test on bands as narrow as its electrons', whose masses depend strongly on the functional, and whose real carriers often hop as small polarons."}}, "run_times": {"this_property": ["r²SCAN single point with band energies, 5 runs (4 atoms, 196 k-points): from 6 s (bands at 98 k-points) to 12 s (bands at 320 k-points) on 4 vCPUs, summing to 45 s.", "BoltzTraP2, band interpolation and Boltzmann transport (4 atoms, 8 bands, 613 irreducible k-points): 11 s on 4 vCPUs (AMD EPYC).", "Together these used 3.7 vCPU-minutes."]}}